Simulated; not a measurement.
{"material": "Ir(111) on MgWO₄(010) (wolframite structure)", "family": "metal films on oxides and halides", "design": {"metal": "Ir(111)", "substrate": "MgWO4(010)"}, "interface": "Ir(111) on MgWO₄(010) (wolframite structure)", "metal_structure": "fcc", "model": "A clean film on a clean face, at 0 K. It is strained to a common cell with at least six of its atoms to a layer, and never to a smaller one or a multiple of that, even where the two lattices match, so it usually meets the face at many different sites. The work of adhesion is the work to part them, or twice the metal's surface energy if that is less. The contact angle follows from it by the Young–Dupré equation.", "method": "r²SCAN+rVV10 with PAW at 450 eV, in the DFT code. The learned potential PET-MAD searched for the face's reconstruction and the film's placing, and DFT relaxed the lowest that it found, with the ceramic's lower half held and the film's outer layers rigid. There is no dipole correction. Each material's crystal and surface energy, and an insulator's band edges, were calculated once beforehand, and aren't among this design's timed runs.", "check_against_measurements": {"summary": "The work of adhesion was compared with published wetting, mostly read at second hand (Harding 1970, Ogino 1973, Li 1992, Gladkikh 2015, and others). Nearly all is of liquid drops, whose works were divided by 0.78, the median ratio of the liquids' measured tensions to the calculated surface energies. On 46 pairs, changes were 0.73 J/m² off, against 0.84 for predicting none, but changes of substrate alone were no better than predicting none, and Fe, Co and Ni on silica came out about 1 J/m² too low. So the least change is supported only for a change of metal. A single contact angle, fitted to all pairs, does better, at 0.60. Pairs that reacted in the laboratory were left out, though some are allowed here, such as Ti on MgO. The angle was not scored, and the height and the barrier are unchecked. Three pairs that were found later, on Y₂O₃ and BaTiO₃, were missed by 0.4 to 0.6 J/m², and leave those figures nearly as they are. Only 16 of the listed crystals were compared, so the rest are unchecked, as are films of Sb, Bi and compounds.", "properties": {"work of adhesion": {"bar": "missed, with an error in a change of 0.73 J/m² where at most 0.45 was allowed, and 73% of signs right where 80% were needed", "least_change_taken_as_resolved": "0.8 J/m²"}}, "failed": {"a work of adhesion's change between two substrates": "an error in a change of 0.68 J/m², against a bar of 0.45 and 0.60 for predicting no change"}}, "known_limit": "The work to part is the strained film's, while the metal's surface energy is the unstrained one. The contact angle, the cap on the work of adhesion and any interface energy therefore mix the two, and may be biased where the strain changes the film's area by over 5%, as it does in this cell. The size of that bias wasn't calculated.", "warnings": ["There is no Hubbard U, and no spin unless the metal is a magnet, so electrons that pass to the oxide's cations are poorly described."], "work_of_adhesion_J_per_m2": 0.87, "work_to_part_J_per_m2": 0.87, "work_to_part_before_sides_relax_J_per_m2": 1.06, "work_to_part_by_PET_MAD_J_per_m2": 0.49, "contact_angle_degrees": 134, "metal_surface_energy_J_per_m2": 2.91, "ceramic_surface_energy_mean_of_both_faces_J_per_m2": 0.84, "first_layer_above_highest_ceramic_atom_angstrom": 2.23, "first_layer_to_nearest_ceramic_atom": {"Ir–O": {"least_angstrom": 2.22, "mean_angstrom": 2.66}, "Ir–Mg": {"least_angstrom": 2.91, "mean_angstrom": 3.2}, "Ir–W": {"least_angstrom": 3.63, "mean_angstrom": 3.86}}, "in_the_top_angstrom_of_a_cell_of_the_bare_face": "2 O and 1 Mg", "area_angstrom2": 68.8, "film_principal_strains": [0.047, 0.0318], "angle_as_laid_between_film_shortest_in_plane_bond_and_face_shortest_repeat_degrees": 0.0, "k_mesh": [5, 2, 1], "electron_barrier_with_HSE06_edges_eV": 1.21, "ceramic_HSE06_gap_on_its_mesh_eV": 4.88, "barrier_range_over_the_middle_atoms_eV": 0.18, "barrier_definition": "The bulk's HSE06 conduction edge, lined up on the electrostatic potential at the slab's middle atoms, less the slab's r²SCAN+rVV10 Fermi level. The range is the span of those atoms' line-ups. That span is between single sites of a thin, relaxed slab, and isn't the mean's error. In 173 test designs the innermost atoms alone moved the mean by at most about 0.25 eV.", "bulk_HSE06_and_r2SCAN_edges_seconds_on_16_CPUs": 31, "crystals": ["MgWO₄ is indexed in P2/c, with a = 4.668 Å, b = 5.663 Å, c = 4.911 Å, β = 90.5°, as DFT relaxed it. It started from the Crystallography Open Database's entry 9013903, which PET-MAD relaxed first."], "structure_relaxed_by_PET_MAD": {"cell_angstrom": [[-4.911, 0.0, 0.0], [0.115, -14.005, 0.0], [0.0, 0.0, 29.81]], "elements": ["O", "O", "O", "O", "O", "O", "Mg", "Mg", "Mg", "W", "W", "W", "O", "O", "O", "O", "O", "O", "O", "O", "O", "O", "O", "O", "W", "W", "W", "Mg", "Mg", "Mg", "O", "O", "O", "O", "O", "O", "O", "O", "O", "O", "O", "O", "Mg", "Mg", "Mg", "W", "W", "W", "O", "O", "O", "O", "O", "O", "O", "O", "O", "O", "O", "O", "W", "W", "W", "Mg", "Mg", "Mg", "O", "O", "O", "O", "O", "O", "Ir", "Ir", "Ir", "Ir", "Ir", "Ir", "Ir", "Ir", "Ir", "Ir", "Ir", "Ir", "Ir", "Ir", "Ir", "Ir", "Ir", "Ir", "Ir", "Ir", "Ir", "Ir", "Ir", "Ir", "Ir", "Ir", "Ir", "Ir", "Ir", "Ir", "Ir", "Ir", "Ir", "Ir", "Ir", "Ir", "Ir", "Ir", "Ir", "Ir"], "positions_angstrom": [[-2.027, -8.118, 5.506], [-2.065, -3.45, 5.506], [-1.988, -12.786, 5.506], [-0.29, -5.864, 5.5], [-0.328, -1.196, 5.5], [-0.251, -10.532, 5.5], [-3.593, -9.325, 6.029], [-3.632, -4.656, 6.029], [-3.555, -13.993, 6.029], [-1.159, -6.986, 6.571], [-1.197, -2.318, 6.571], [-1.121, -11.654, 6.571], [-4.56, -8.025, 7.076], [-4.599, -3.357, 7.076], [-4.522, -12.694, 7.076], [-2.674, -5.964, 7.076], [-2.712, -1.295, 7.076], [-2.636, -10.632, 7.076], [-0.244, -5.981, 8.261], [-0.282, -1.312, 8.261], [-0.205, -10.649, 8.261], [-2.093, -8.019, 8.265], [-2.131, -3.351, 8.265], [-2.054, -12.688, 8.265], [-3.622, -7.005, 8.715], [-3.661, -2.337, 8.715], [-3.584, -11.674, 8.715], [-1.151, -9.337, 9.537], [-1.189, -4.668, 9.537], [-1.228, 0.0, 9.537], [-2.893, -5.802, 9.818], [-2.931, -1.134, 9.818], [-2.855, -10.47, 9.818], [-4.358, -8.203, 9.818], [-4.396, -3.535, 9.818], [-4.32, -12.871, 9.818], [-1.908, -8.203, 11.208], [-1.948, -3.526, 11.226], [-1.855, -12.879, 11.206], [-0.448, -5.798, 11.218], [-0.47, -1.151, 11.224], [-0.4, -10.467, 11.202], [-3.608, -9.34, 11.444], [-3.652, -4.671, 11.449], [-3.675, -0.005, 11.442], [-1.204, -6.988, 12.305], [-1.21, -2.336, 12.327], [-1.102, -11.689, 12.295], [-4.564, -8.031, 12.763], [-4.588, -3.37, 12.796], [-4.46, -12.661, 12.715], [-2.753, -6.013, 12.74], [-2.745, -1.308, 12.794], [-2.652, -10.644, 12.758], [-0.308, -6.012, 13.984], [-0.274, -1.286, 13.967], [-0.172, -10.614, 13.954], [-2.134, -8.07, 13.962], [-2.154, -3.397, 13.971], [-1.994, -12.675, 13.966], [-3.676, -7.067, 14.386], [-3.666, -2.338, 14.398], [-3.541, -11.621, 14.372], [-1.157, -9.347, 15.103], [-1.204, -4.687, 15.172], [-1.224, 0.012, 15.168], [-2.867, -5.882, 15.445], [-2.766, -1.312, 15.597], [-2.738, -10.523, 15.583], [-4.476, -8.184, 15.58], [-4.564, -3.362, 15.599], [-4.355, -12.825, 15.393], [-4.855, -3.075, 17.758], [-2.468, -1.595, 17.757], [-4.91, -5.823, 17.875], [-2.392, -4.46, 17.855], [-4.799, -8.587, 17.73], [-2.365, -7.21, 17.841], [-4.852, -11.472, 17.851], [-2.4, -10.098, 17.731], [-4.808, -14.211, 17.861], [-2.312, -12.856, 17.869], [-1.606, -3.003, 19.9], [-4.087, -1.66, 19.939], [-1.585, -5.834, 19.999], [-4.066, -4.427, 19.986], [-1.557, -8.67, 19.879], [-4.023, -7.239, 19.984], [-1.553, -11.416, 19.971], [-4.032, -10.005, 19.923], [-1.522, -14.254, 19.971], [-3.971, -12.831, 20.007], [-3.244, -3.031, 22.097], [-0.8, -1.63, 22.097], [-3.221, -5.832, 22.097], [-0.777, -4.431, 22.097], [-3.198, -8.632, 22.097], [-0.754, -7.232, 22.097], [-3.175, -11.434, 22.097], [-0.731, -10.033, 22.097], [-3.152, -14.234, 22.097], [-0.708, -12.834, 22.097], [-4.881, -3.03, 24.31], [-2.437, -1.63, 24.31], [-4.858, -5.832, 24.31], [-2.414, -4.431, 24.31], [-4.835, -8.632, 24.31], [-2.391, -7.232, 24.31], [-4.812, -11.433, 24.31], [-2.368, -10.033, 24.31], [-4.789, -14.234, 24.31], [-2.345, -12.834, 24.31]]}, "structure_relaxed_by_DFT": {"cell_angstrom": [[-4.911, 0.0, 0.0], [0.115, -14.005, 0.0], [0.0, 0.0, 29.81]], "elements": ["O", "O", "O", "O", "O", "O", "Mg", "Mg", "Mg", "W", "W", "W", "O", "O", "O", "O", "O", "O", "O", "O", "O", "O", "O", "O", "W", "W", "W", "Mg", "Mg", "Mg", "O", "O", "O", "O", "O", "O", "O", "O", "O", "O", "O", "O", "Mg", "Mg", "Mg", "W", "W", "W", "O", "O", "O", "O", "O", "O", "O", "O", "O", "O", "O", "O", "W", "W", "W", "Mg", "Mg", "Mg", "O", "O", "O", "O", "O", "O", "Ir", "Ir", "Ir", "Ir", "Ir", "Ir", "Ir", "Ir", "Ir", "Ir", "Ir", "Ir", "Ir", "Ir", "Ir", "Ir", "Ir", "Ir", "Ir", "Ir", "Ir", "Ir", "Ir", "Ir", "Ir", "Ir", "Ir", "Ir", "Ir", "Ir", "Ir", "Ir", "Ir", "Ir", "Ir", "Ir", "Ir", "Ir", "Ir", "Ir"], "positions_angstrom": [[-2.027, -8.118, 5.506], [-2.065, -3.45, 5.506], [-1.988, -12.786, 5.506], [-0.29, -5.864, 5.5], [-0.328, -1.196, 5.5], [-0.251, -10.532, 5.5], [-3.593, -9.325, 6.029], [-3.632, -4.656, 6.029], [-3.555, -13.993, 6.029], [-1.159, -6.986, 6.571], [-1.197, -2.318, 6.571], [-1.121, -11.654, 6.571], [-4.56, -8.025, 7.076], [-4.599, -3.357, 7.076], [-4.522, -12.694, 7.076], [-2.674, -5.964, 7.076], [-2.712, -1.295, 7.076], [-2.636, -10.632, 7.076], [-0.244, -5.981, 8.261], [-0.282, -1.312, 8.261], [-0.205, -10.649, 8.261], [-2.093, -8.019, 8.265], [-2.131, -3.351, 8.265], [-2.054, -12.688, 8.265], [-3.622, -7.005, 8.715], [-3.661, -2.337, 8.715], [-3.584, -11.674, 8.715], [-1.151, -9.337, 9.537], [-1.189, -4.668, 9.537], [-1.228, 0.0, 9.537], [-2.893, -5.802, 9.818], [-2.931, -1.134, 9.818], [-2.855, -10.47, 9.818], [-4.358, -8.203, 9.818], [-4.396, -3.535, 9.818], [-4.32, -12.871, 9.818], [-1.909, -8.203, 11.186], [-1.945, -3.525, 11.208], [-1.854, -12.877, 11.196], [-0.448, -5.799, 11.199], [-0.472, -1.147, 11.207], [-0.394, -10.471, 11.184], [-3.606, -9.339, 11.47], [-3.652, -4.666, 11.472], [-3.674, -0.008, 11.471], [-1.202, -6.991, 12.296], [-1.208, -2.336, 12.323], [-1.098, -11.686, 12.293], [-4.566, -8.031, 12.736], [-4.582, -3.363, 12.766], [-4.458, -12.664, 12.708], [-2.753, -6.012, 12.716], [-2.744, -1.31, 12.767], [-2.645, -10.644, 12.735], [-0.306, -6.002, 13.955], [-0.275, -1.28, 13.951], [-0.172, -10.611, 13.928], [-2.128, -8.066, 13.931], [-2.141, -3.395, 13.952], [-1.992, -12.674, 13.95], [-3.674, -7.057, 14.368], [-3.664, -2.338, 14.388], [-3.536, -11.621, 14.363], [-1.152, -9.342, 15.092], [-1.201, -4.69, 15.176], [-1.216, 0.016, 15.174], [-2.864, -5.876, 15.412], [-2.774, -1.29, 15.557], [-2.742, -10.501, 15.553], [-4.473, -8.185, 15.546], [-4.549, -3.388, 15.559], [-4.346, -12.809, 15.393], [-4.825, -3.068, 17.745], [-2.495, -1.582, 17.744], [-4.935, -5.826, 17.84], [-2.388, -4.449, 17.826], [-4.768, -8.582, 17.715], [-2.36, -7.206, 17.812], [-4.866, -11.458, 17.814], [-2.433, -10.118, 17.716], [-4.827, -14.229, 17.829], [-2.291, -12.86, 17.836], [-1.613, -3.011, 19.881], [-4.097, -1.664, 19.903], [-1.595, -5.834, 19.952], [-4.066, -4.427, 19.94], [-1.558, -8.658, 19.861], [-4.033, -7.242, 19.934], [-1.557, -11.411, 19.925], [-4.039, -10.015, 19.886], [-1.519, -14.254, 19.93], [-3.981, -12.824, 19.952], [-3.246, -3.028, 22.041], [-0.802, -1.628, 22.041], [-3.223, -5.829, 22.041], [-0.779, -4.428, 22.041], [-3.2, -8.63, 22.041], [-0.756, -7.229, 22.041], [-3.177, -11.431, 22.041], [-0.734, -10.03, 22.041], [-3.154, -14.232, 22.041], [-0.711, -12.831, 22.041], [-4.883, -3.028, 24.255], [-2.439, -1.628, 24.255], [-4.86, -5.829, 24.255], [-2.416, -4.428, 24.255], [-4.837, -8.63, 24.255], [-2.393, -7.229, 24.255], [-4.814, -11.431, 24.255], [-2.37, -10.03, 24.255], [-4.791, -14.232, 24.255], [-2.348, -12.831, 24.255]]}, "run_times": ["search of a film's placings with PET-MAD (112 atoms): 73 s on 16 vCPUs (AMD EPYC).", "r²SCAN+rVV10 relaxation of a slab, 5 runs (40 to 112 atoms): 46 to 370 s each on 16 vCPUs (AMD EPYC, Intel Xeon).", "r²SCAN+rVV10 levels of a slab (112 atoms): 116 s on 16 vCPUs (Intel Xeon)."]}